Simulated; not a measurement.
{"formula": "Ba2Cu(BO3)2", "space_group": "C2/m", "property": "magnetic ordering temperature, exchange couplings and magnons", "method": {"name": "r²SCAN+U (U = 3 eV on Cu) fit to collinear orders' energies, with a classical Monte Carlo", "program": "The DFT code and UppASD 6.0.2", "known_error": "Our tests had too few crystals with such spins to give its error."}, "notes": ["The couplings are from the energies of collinear orders, with the relaxed crystal held. 10 runs were made, in cells of up to 22 atoms. The k-meshes have 30 to 40 points.", "They are fitted to E = −Σ J e·e over pairs of unit vectors, so a positive J favours parallel spins. There are 5 couplings, out to 8.0 Å, which take in those of longer bonds. They have as many terms as there are energies, so nothing tests the fit.", "Without a U, this fit gave KCuF₃ five times its measured temperature, so with spins on Cu its temperatures may be far too high.", "The Curie–Weiss temperature is much rougher than an ordering temperature, and can have the wrong sign where couplings compete.", "A coupling's neighbours are the number of such pairs that an atom of its first site has, on average.", "With the same couplings, quantum spins S would have mean-field and Curie–Weiss temperatures (S + 1)/S times as large as these classical ones.", "With a U the couplings and magnons may still be too strong. Classical spins order too low, which can hide that in the temperature.", "The remaining notes are on the crystal's structure and ground state.", "In our tests on ten oxides and oxychlorides of divalent Cu, the gap in r²SCAN with a U missed measured ones by 0.4 eV on average, and was from 1.0 too narrow to 0.4 too wide.", "r²SCAN+U can choose the wrong magnetic order, or give one to a crystal that really has none."], "caution": "Some of these results are doubtful; see the notes after them.", "values": {"neel_temperature_K": null, "mean_field_temperature_K": 151, "curie_weiss_temperature_K": -150, "model_keeps_the_order": true, "magnon_bandwidth_meV": 78, "fastest_magnon_speed_km_per_s": 60, "mean_spins_with_what_they_induce_μB": {"Cu": 1.0}, "chief_couplings": [{"pair": "Cu–Cu", "distance_Å": 5.05, "neighbours": 2, "spins": "opposed", "J_meV": -19.5}, {"pair": "Cu–Cu", "distance_Å": 5.89, "neighbours": 4, "spins": "half opposed", "J_meV": 0.01}, {"pair": "Cu–Cu", "distance_Å": 6.18, "neighbours": 2, "spins": "opposed", "J_meV": 0.0}, {"pair": "Cu–Cu", "distance_Å": 6.67, "neighbours": 4, "spins": "half opposed", "J_meV": 0.0}, {"pair": "Cu–Cu", "distance_Å": 7.98, "neighbours": 4, "spins": "parallel", "J_meV": 0.0}]}, "structure": {"cell": {"a": 10.635, "b": 5.054, "c": 6.175, "beta": 115.51}, "sites": [["Ba", "4i", 0.1949, 0, 0.6949], ["Cu", "2a", 0, 0, 0], ["B", "4i", 0.4796, 0, 0.2232], ["O", "4i", 0.3419, 0, 0.1706], ["O", "8j", 0.0543, 0.2646, 0.2551]], "relaxed_in": "r²SCAN+U (U = 3 eV on Cu)", "starting_structure": "a calculated one from the Alexandria database"}, "ground_state": {"method": "r²SCAN+U", "program": "dft", "energy_above_hull_meV_per_atom": 7, "magnetic_order": "antiferromagnetic"}, "notes_on_the_results": {"notes": ["All of one atom's couplings add up to: Cu +39.0 meV. In such a sum each counts as positive where it favours this order. In the model, parallel spins lie 39 meV per spin above this order, with the structure held.", "In the model this order is stable against every small turn, so no spiral, canting or other order lies lower.", "In a classical Monte Carlo (UppASD) it orders at 6.7 K, against 151 K in mean field. Its couplings of over a twentieth of the strongest join the spins only into chains. The Monte Carlo's figure then rests on what little holds the order together, and on the shape of the sample that was simulated, so it isn't given as a value. Whether and where the real crystal orders would also depend on quantum fluctuations and on the anisotropy, which is left out.", "The magnons are from linear spin-wave theory without anisotropy. The long waves' speed in the slowest direction couldn't be settled.", "The remaining notes are on the crystal's structure and ground state.", "The crystal lies 7 meV per atom above another structure of this formula, one from the Materials Project in space group Pnma."]}, "run_times": {"this_property": ["r²SCAN+U single point, 4 runs (22 atoms, spin-polarised): from 11 s (36 k-points) to 14 s (40 k-points) on 16 vCPUs (AMD EPYC), summing to 52 s.", "r²SCAN+U single point, 6 runs (22 atoms, spin-polarised): from 17 s to 27 s (both of those: 36 k-points) on 4 vCPUs (AMD EPYC), summing to 2.0 min.", "UppASD, classical Heisenberg Monte Carlo temperature scan with the model's ground state and spin waves (2 spins and 16 couplings per cell, supercells of some thousands of spins): 21 s on 16 vCPUs (AMD EPYC).", "Together these used 28 vCPU-minutes."]}}